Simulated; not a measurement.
{"formula": "Ni2RuPtAl4", "space_group": "R-3m", "property": "optical response and colour of a metal", "method": {"name": "r²SCAN", "program": "dft", "known_error": "In our tests on 21 metals, its reflectance near 633 nm missed the measured one by 4 percentage points in the median, but by 19 to 28 in copper, TiN and AuAl₂, and in an earlier test by 38 in VN."}, "notes": ["The spectrum is that of independent particles, without local fields or spin–orbit coupling. The free electrons' damping isn't calculated, but taken as 0.1 eV. The transitions between bands are smeared by 0.1 eV, and their lifetimes, which would smooth peaks and dips, are left out.", "A reflectance is a flat surface's at normal incidence, and the colour is that of its mirror reflection in daylight. They and ε are means over polarisations. The film is free-standing and has that mean ε, and the sunlight is AM1.5G. The sphere is far smaller than the wavelength, and a value for a range is a mean over photon energy. The dip is the lowest clear local minimum from 390 to 750 nm, and its place is only rough.", "The lowest plasmon is taken as the first energy at which ε₁ rises through zero with an ε₂ under 2, or under 5 if that zero is sharp. The strongest peak of energy loss can lie far higher. Over 8 eV ε₁ often grazes zero, so the plasmon can be many eV wide, and another zero could have counted. Its energy hasn't been tested against measurement."], "caution": "The crystal's structure or ground state is in some doubt; see the notes after the results.", "values": {"unscreened_plasma_energy_of_free_electrons_eV": 5.14, "least_unscreened_plasma_energy_over_polarisations_eV": 4.77, "polarisation_of_plasmon_and_onset": "across c", "lowest_plasmon_eV": 20.28, "interband_onset_eV": null, "reflectance_percent": {"450 nm": 39, "550 nm": 49, "633 nm": 59, "650 nm": 61}, "permittivity_at_633_nm": {"ε1": -6.2, "ε2": 11}, "dip_in_reflectance": {"wavelength_nm": 410, "reflectance_percent": 38}, "interband_ε2": {"0.5 eV": 59, "0.75 eV": 33, "1 eV": 38, "1.25 eV": 26, "1.5 eV": 17, "2 eV": 11, "3 eV": 9.4, "5 eV": 6.7}, "plasmonic_quality_−ε1/ε2_at_633_nm": 0.56, "colour_CIELAB": {"L*": 76, "a*": 6, "b*": 12, "C*": 13}, "sunlight_absorbed_by_an_opaque_piece_percent": 38, "daylight_through_a_10_nm_film_percent": 41, "width_of_hyperbolic_range_eV": 0.0, "absorption_of_a_small_sphere_in_water_um2_per_um3": {"400 to 700 nm": 23, "700 to 1350 nm": 5.3}, "mean_interband_ε2_from_800_to_2500_nm": 33}, "structure": {"cell": {"a": 4.162, "c": 20.613}, "sites": [["Ni", "6c", 0, 0, 0.2525], ["Ru", "3a", 0, 0, 0], ["Pt", "3b", 0, 0, 0.5], ["Al", "6c", 0, 0, 0.1225], ["Al", "6c", 0, 0, 0.3737]], "relaxed_in": "r²SCAN", "starting_structure": "a calculated one from the Alexandria database"}, "ground_state": {"method": "r²SCAN", "program": "dft", "energy_above_hull_meV_per_atom": 70, "magnetic_order": "none", "kind_of_order_is_decided_in_this_method": false}, "notes_on_the_results": {"notes": ["The free electrons' plasma energy is 5.14 eV (5.3 across c and 4.8 along c). The plasmon is given for light polarised across c, where the crystal conducts best. That polarisation's ε₁ first rises through zero at 2.50 eV, but with an ε₂ of 9.0 that is too damped to count as a plasmon. The lowest zero that is sharp, or has little loss, is the plasmon at 20.28 eV.", "Up to 8 eV, the mean ε₂ of the transitions between bands has a local peak of 12 at 3.4 eV. For light polarised across c, the ε₂ of the transitions between bands is already over 1 at 0.3 eV, the lowest energy that is looked at, so no onset is given. A clear window, in which it stays under 1 just above the plasmon, is looked for only where the plasmon lies under 5 eV.", "At 633 nm, depending on the polarisation, it reflects 56% across c and 64% along c, a contrast of 8 points.", "The absorption of a small sphere of it in water has no strong, clear peak between 0.5 and 5 eV. The sphere's plasmon needs ε₁ near −3.5 and a small ε₂.", "From 3.43 eV to 4.21 eV, ε₁ is negative for one polarisation and positive for another. But to count as hyperbolic it has to be larger in size than ε₂ in both, and no such range is 0.05 eV wide. Within that stretch it comes nearest at 3.68 eV, where ε is 1.0 + 9.0i across c and −2.2 + 9.5i along c.", "The remaining notes are on the crystal's structure and ground state.", "The magnetic order is undecided, since the lowest states are too close to rank with confidence."]}, "run_times": {"this_property": ["r²SCAN single point with independent-particle optics (8 atoms, 784 k-points, 97 bands, k·p interpolation between the k-points): 52 s on 4 vCPUs (AMD EPYC)."]}}